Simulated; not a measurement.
{"formula": "Cs3PrY2Se6", "space_group": "C2/m", "property": "relaxed structure and formation energy", "method": {"name": "r²SCAN+rVV10", "program": "our DFT code"}, "notes": ["A learned potential took the relaxation's first steps, and DFT finished it. No distortion of lower symmetry was looked for, except any that an order of spins or orbitals brings, so the crystal may be unstable against one.", "The hull is built from a list of measured and predicted phases of these elements, in the same method. Most of those were relaxed by a learned potential and then loosely by DFT, which in a few left the potential's cell as it was.", "A label such as Cs1 counts that element's sites, in the structure's order.", "The formation energy is relative to bcc Cs, double hcp Pr, hcp Y (ferromagnetic in r²SCAN+rVV10, unlike the real metal; the moments lower that metal by about 40 meV per Y atom) and trigonal Se.", "Our list of phases has no other structure of this formula, so none was compared.", "Pr is calculated as trivalent, with its 4f electrons held in the core, so their moment and levels are left out. Its PAW file is pslibrary's, regenerated with an added f projector that was set by agreement with VASP.", "Holding 4f in the core leaves false steps in formation energy from one lanthanide to the next. The energy above the hull mostly cancels these steps. A frozen 4f shell overstates the lanthanides' contraction. In our r²SCAN tests against measured cells, insulators' volumes were typically 2% too large with Pr or Nd and 1 to 2% too small with Dy to Tm, against 0.5% too large with Y, La or Lu.", "The gap in r²SCAN+rVV10 is usually too narrow, but the 4f levels that are left out, above all Pr's and Tb's, can really lie inside a wide gap, and make the real one narrower still."], "structure": {"cell": {"a": 7.4, "b": 12.816, "c": 8.684, "beta": 106.51}, "sites": [["Cs", "2a", 0, 0, 0], ["Cs", "4g", 0, 0.3359, 0], ["Pr", "2d", 0, 0.5, 0.5], ["Y", "4h", 0, 0.1669, 0.5], ["Se", "4i", 0.2197, 0, 0.6884], ["Se", "8j", 0.2348, 0.3284, 0.6895]], "relaxed_in": "r²SCAN+rVV10", "before_relaxation": {"source": "a calculated one from the Alexandria database", "space_group": "C2/m", "cell": {"a": 7.492, "b": 12.975, "c": 8.754, "beta": 106.6}, "sites": [["Cs", "2a", 0, 0, 0], ["Cs", "4g", 0, 0.3353, 0], ["Pr", "2d", 0, 0.5, 0.5], ["Y", "4h", 0, 0.1668, 0.5], ["Se", "4i", 0.2199, 0, 0.6872], ["Se", "8j", 0.234, 0.3287, 0.6881]]}}, "values": {"formation_energy_eV_per_atom": -2.034, "energy_above_hull_meV_per_atom": 4, "band_gap_eV": 2.12, "gap_is_direct": false, "least_direct_gap_eV": 2.49, "density_g_per_cm3": 5.01, "volume_Å3_per_atom": 32.9, "magnetic_order_without_4f_moments": "none", "dimensions_of_bonding": 3, "is_polar": false, "nearest_neighbours_Å": {"Y–Se": 2.89, "Pr–Se": 2.98, "Cs–Se": 3.53}, "neighbours": {"Cs1": "6 Se (2 at 3.53 and 4 at 3.60 Å)", "Cs2": "6 Se (2 at 3.54, 2 at 3.59 and 2 at 3.60 Å)", "Pr": "6 Se (2 at 2.98 and 4 at 2.99 Å) [PrSe₆ octahedron, angles 85 to 95°]", "Y": "6 Se (2 at 2.89 and 4 at 2.90 Å) [YSe₆ octahedron, angles 85 to 93°]", "Se1": "2 Y at 2.89 Å, 1 Pr at 2.98 Å and 3 Cs (1 at 3.53 and 2 at 3.59 Å)", "Se2": "2 Y at 2.90 Å, 1 Pr at 2.99 Å and 3 Cs (1 at 3.54 and 2 at 3.60 Å)"}, "lowest_mixture_of_other_formulas": [{"formula": "CsYSe2", "space_group": "R-3m", "share_of_atoms": 0.667, "formation_energy_eV_per_atom": -2.045, "structure_is_by_analogy": true}, {"formula": "CsPrSe2", "space_group": "P6_3/mmc", "share_of_atoms": 0.333, "formation_energy_eV_per_atom": -2.025, "structure_is_by_analogy": true}], "energy_above_that_mixture_meV_per_atom": 4}, "notes_on_the_results": {"notes": ["Through its 6 Se, Pr shares edges with 6 Y. Through its 6 Se, Y shares edges with 3 Pr and 3 Y. That count leaves out Cs.", "No moments survive from a start with parallel spins.", "The band gap is indirect, from Γ to the zone-boundary point k = (0, 1, 0). The least direct gap lies at a point near k = (0.49, 0.35, −0.49). Here k is in the reciprocal axes of the conventional cell."], "on_the_method": {"known_error": "On compounds with a large volume per atom in our tests, it missed measured formation enthalpies by 0.06 eV per atom and volumes by 1.7% on average. Its competing phases and elements may have used any of our builds. Put on one zero, their energies agreed within 0.13 meV per atom in nine of ten, but about one magnetic run in fifty ended in another state."}}, "run_times": {"relaxation_and_ground_state": ["The learned potential PET-OMat, first guess at the structure, which DFT may not use (12 atoms): 7 s on 4 vCPUs (Intel Xeon).", "Our DFT code, r²SCAN+rVV10 single point (12 atoms, 3×3×3 k-mesh, spin-polarised): 12 s on 4 vCPUs (AMD EPYC).", "Our DFT code, r²SCAN+rVV10 single point (12 atoms, 100 k-points): 16 s on 16 vCPUs (Intel Xeon).", "Our DFT code, r²SCAN+rVV10 relaxation (12 atoms, 3×3×3 k-mesh, 5 steps): 9 s on 16 vCPUs (Intel Xeon).", "Our DFT code, r²SCAN+rVV10 single point with band energies, 3 runs (12 atoms, 3×3×3 k-mesh): from 9 s (bands at 36 k-points) to 14 s (bands at 77 k-points) on 16 vCPUs (Intel Xeon), summing to 35 s.", "Together these used 17 vCPU-minutes."]}}